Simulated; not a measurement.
{"formula": "PtSnTe4", "space_group": "P2/m", "property": "optical response and colour of a metal", "method": {"name": "r²SCAN+rVV10", "program": "dft", "known_error": "In our tests on 21 metals, its reflectance near 633 nm missed the measured one by 4 percentage points in the median, but by 19 to 28 in copper, TiN and AuAl₂, and in an earlier test by 38 in VN."}, "notes": ["The spectrum is that of independent particles, without local fields or spin–orbit coupling. The free electrons' damping isn't calculated, but taken as 0.1 eV. The transitions between bands are smeared by 0.1 eV, and their lifetimes, which would smooth peaks and dips, are left out.", "A reflectance is a flat surface's at normal incidence, and the colour is that of its mirror reflection in daylight. They and ε are means over polarisations. The film is free-standing and has that mean ε, and the sunlight is AM1.5G. The sphere is far smaller than the wavelength, and a value for a range is a mean over photon energy.", "Local fields would change ε most for light polarised perpendicular to its layers.", "The lowest plasmon is taken as the first energy at which ε₁ rises through zero with an ε₂ under 2, or under 5 if that zero is sharp. The strongest peak of energy loss can lie far higher. Over 8 eV ε₁ often grazes zero, so the plasmon can be many eV wide, and another zero could have counted. Its energy hasn't been tested against measurement."], "caution": "The crystal's structure or ground state is in some doubt; see the notes after the results.", "structure": {"cell": {"a": 7.093, "b": 4.107, "c": 5.828, "beta": 91.1}, "sites": [["Pt", "1a", 0, 0, 0], ["Sn", "1e", 0.5, 0.5, 0], ["Te", "2m", 0.3141, 0, 0.2809], ["Te", "2n", 0.1399, 0.5, 0.7507]], "relaxed_in": "r²SCAN+rVV10", "starting_structure": "a calculated one from the Open Quantum Materials Database"}, "values": {"unscreened_plasma_energy_of_free_electrons_eV": 2.39, "least_unscreened_plasma_energy_over_polarisations_eV": 2.13, "polarisation_of_plasmon_and_onset": "in the direction in which the crystal conducts best", "lowest_plasmon_eV": 17.59, "interband_onset_eV": null, "reflectance_percent": {"450 nm": 55, "550 nm": 61, "633 nm": 60, "650 nm": 60}, "permittivity_at_633_nm": {"ε1": 0.85, "ε2": 30}, "interband_ε2": {"0.5 eV": 12, "0.75 eV": 22, "1 eV": 39, "1.25 eV": 31, "1.5 eV": 34, "2 eV": 30, "3 eV": 11, "5 eV": 7.4}, "colour_CIELAB": {"L*": 82, "a*": -2, "b*": 5, "C*": 6}, "sunlight_absorbed_by_an_opaque_piece_percent": 43, "daylight_through_a_10_nm_film_percent": 18, "width_of_hyperbolic_range_eV": 0.0, "absorption_of_a_small_sphere_in_water_um2_per_um3": {"400 to 700 nm": 16, "700 to 1350 nm": 3.2}, "mean_interband_ε2_from_800_to_2500_nm": 29}, "ground_state": {"method": "r²SCAN+rVV10", "program": "dft", "energy_above_hull_meV_per_atom": 21, "magnetic_order": "none"}, "notes_on_the_results": {"notes": ["The free electrons' plasma energy is 2.39 eV (2.7 nearly perpendicular to the ab plane, 2.3 along b and 2.1 at 4° from a). The plasmon is given for light polarised in the direction in which the crystal conducts best. That polarisation's ε₁ first rises through zero at 0.37 eV, but with an ε₂ of 21 that is too damped to count as a plasmon. The lowest zero that is sharp, or has little loss, is the plasmon at 17.59 eV.", "Up to 8 eV, the mean ε₂ of the transitions between bands has a local peak of 38 at 1.0 eV. For light polarised in the direction in which the crystal conducts best, the ε₂ of the transitions between bands is already over 1 at 0.3 eV, the lowest energy that is looked at, so no onset is given. A clear window, in which it stays under 1 just above the plasmon, is looked for only where the plasmon lies under 5 eV.", "At 633 nm, by axis, ε is −7.3 + 31i at 34° from c, 3.7 + 27i along b and 6.1 + 33i at 33° from a. Depending on the polarisation, the reflectance runs from 56 to 65%, a contrast of 9 points.", "The absorption of a small sphere of it in water has no strong, clear peak between 0.5 and 5 eV, but rises to 73 μm² per μm³ by 5 eV. The sphere's plasmon needs ε₁ near −3.5 and a small ε₂.", "From 3.07 eV to 4.28 eV, ε₁ is negative for one polarisation and positive for another, and that is the widest of several such stretches. But to count as hyperbolic it has to be larger in size than ε₂ in both, and no such range is 0.05 eV wide. Within that stretch it comes nearest at 3.56 eV, where ε is −1.7 + 10i at 42° from a and 1.6 + 10i along b.", "The remaining notes are on the crystal's structure and ground state.", "The crystal's relaxation moved far from the starting structure."]}, "run_times": {"this_property": ["r²SCAN+rVV10 single point with independent-particle optics (6 atoms, 336 k-points, 84-point k-mesh for the optics, 101 bands, k·p interpolation between the k-points): 2.6 min on 4 vCPUs (Intel Xeon)."]}}